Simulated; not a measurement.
{"material": "amorphous Ca₀.₈Hf₀.₂O₁.₂ on GaN", "family": "amorphous insulators on GaN and silicon carbide", "design": {"channel": "GaN", "host": "Ca", "guest": "Hf", "share": 0.2, "nitrogen": 0}, "what": "one periodic stack of amorphous Ca₀.₈Hf₀.₂O₁.₂ and GaN(0001), with two interfaces", "formula": "Ca40Ga120Hf10H18N120O69", "method": "Quenched from the melt with the learned potential PET-MAD, and partly relaxed in r²SCAN with the channel's inner planes held. The barriers use this stack's line-up, HSE06 edges for the channel, and dielectric-dependent PBE0 edges for the vibrating glass. The channel is two mirrored halves, whose backs are capped with hydrogen and face each other across a gap.", "check_against_measurements": {"summary": "Barriers for holes were compared with 18 photoemission values from three groups, mostly of simple oxides on GaN. A change of insulator within one group's values was 0.63 eV off, against 1.03 eV for predicting no change, but among the metal oxides alone it was hardly better than predicting no change. Barriers for electrons failed the same check (1.6 eV off, no better than no change), and oxynitrides, the interface's own dipole and the other properties are unchecked.", "properties": {"barrier for holes": {"bar": "missed, with an error in a change of 0.63 eV, where 0.5 was allowed and predicting no change gives 1.03", "least_change_taken_as_resolved": "0.65 eV"}}, "failed": {"barrier for electrons": "an error in a change of 1.63 eV, against a bar of 0.50 and 1.60 for predicting no change"}}, "known_limit": "Against 12 measured cases on GaN and SiC, ten of this method's conduction edges were within about 0.8 eV, as often high as low. MgO's was about 3 eV too low, and that of an oxide of Al and Ti 1.5 eV too high. So a change in the barrier for electrons between insulators was no better than predicting none.", "caveats": ["By our own rule, a cell is partly crystallised if its cations' strongest Bragg peak is over half a perfect crystal's. Glassy ones have 0.15 to 0.4 of it, and some lie between.", "The hybrid's gaps of these glasses can miss those of real films by about 2 eV either way. Silica's is 9.9 eV against a measured 8.9 (Afanas'ev and Stesmans, 2000), and MgO's barriers on GaN are 2.3 eV for holes and 0.1 for electrons, against a measured 1.2 and 2.8 (Supardan and colleagues, 2019)."], "quench_ps": 13.8, "partly_crystallised": false, "strongest_bragg_peak_of_the_cations": 0.203, "barriers_ev": {"electrons": 1.551, "holes": 0.52}, "r2scan_gap_at_one_k_point_ev": 2.165, "largest_force_left_ev_angstrom": 0.274, "structure_from_learned_potential": {"lattice_angstrom": [[9.567, 5.524, 0.0], [-9.567, 5.524, 0.0], [0.0, 0.0, 49.096]], "sites_fractional": [["Ga", 0.9939, 0.5073, 0.5744], ["Ga", 0.175, 0.836, 0.5712], ["Ga", 0.994, 0.9904, 0.5707], ["Ga", 0.1588, 0.3365, 0.568], ["Ga", 0.335, 0.6672, 0.5724], ["Ga", 0.3207, 0.17, 0.5728], ["Ga", 0.5029, 0.5037, 0.5606], ["Ga", 0.6625, 0.8363, 0.5714], ["Ga", 0.5024, 0.0009, 0.5721], ["Ga", 0.661, 0.3288, 0.5737], ["Ga", 0.8296, 0.6682, 0.5733], ["Ga", 0.8404, 0.1691, 0.5733], ["N", 0.1675, 0.6643, 0.5589], ["N", 0.3386, 0.0113, 0.559], ["N", 0.1558, 0.1645, 0.5577], ["N", 0.3328, 0.5006, 0.5571], ["N", 0.4964, 0.8332, 0.5579], ["N", 0.4946, 0.331, 0.5586], ["N", 0.6682, 0.6727, 0.5574], ["N", 0.8316, 0.9994, 0.5585], ["N", 0.6709, 0.1673, 0.5597], ["N", 0.8245, 0.4996, 0.5597], ["N", 0.001, 0.8284, 0.5586], ["N", 0.9935, 0.3407, 0.5581], ["Ga", 0.1661, 0.6655, 0.5192], ["Ga", 0.3344, 0.0014, 0.5191], ["Ga", 0.1654, 0.1656, 0.5182], ["Ga", 0.3308, 0.5007, 0.5169], ["Ga", 0.4992, 0.8334, 0.5186], ["Ga", 0.4996, 0.3293, 0.5178], ["Ga", 0.6708, 0.6709, 0.5173], ["Ga", 0.8335, 0.001, 0.5188], ["Ga", 0.6678, 0.1665, 0.5196], ["Ga", 0.8326, 0.4998, 0.5198], ["Ga", 0.0005, 0.8325, 0.5188], ["Ga", 0.9971, 0.3343, 0.5187], ["N", 0.0, 0.5, 0.5055], ["N", 0.1667, 0.8333, 0.5055], ["N", 0.0, 0.0, 0.5055], ["N", 0.1667, 0.3333, 0.5055], ["N", 0.3333, 0.6667, 0.5055], ["N", 0.3333, 0.1667, 0.5055], ["N", 0.5, 0.5, 0.5055], ["N", 0.6667, 0.8333, 0.5055], ["N", 0.5, 0.0, 0.5055], ["N", 0.6667, 0.3333, 0.5055], ["N", 0.8333, 0.6667, 0.5055], ["N", 0.8333, 0.1667, 0.5055], ["Ga", 0.0, 0.5, 0.4657], ["Ga", 0.1667, 0.8333, 0.4657], ["Ga", 0.0, 0.0, 0.4657], ["Ga", 0.1667, 0.3333, 0.4657], ["Ga", 0.3333, 0.6667, 0.4657], ["Ga", 0.3333, 0.1667, 0.4657], ["Ga", 0.5, 0.5, 0.4657], ["Ga", 0.6667, 0.8333, 0.4657], ["Ga", 0.5, 0.0, 0.4657], ["Ga", 0.6667, 0.3333, 0.4657], ["Ga", 0.8333, 0.6667, 0.4657], ["Ga", 0.8333, 0.1667, 0.4657], ["N", 0.1667, 0.6667, 0.4526], ["N", 0.3333, 1.0, 0.4526], ["N", 0.1667, 0.1667, 0.4526], ["N", 0.3333, 0.5, 0.4526], ["N", 0.5, 0.8333, 0.4526], ["N", 0.5, 0.3333, 0.4526], ["N", 0.6667, 0.6667, 0.4526], ["N", 0.8333, 1.0, 0.4526], ["N", 0.6667, 0.1667, 0.4526], ["N", 0.8333, 0.5, 0.4526], ["N", 0.0, 0.8333, 0.4526], ["N", 1.0, 0.3333, 0.4526], ["Ga", 0.1667, 0.6667, 0.4128], ["Ga", 0.3333, 1.0, 0.4128], ["Ga", 0.1667, 0.1667, 0.4128], ["Ga", 0.3333, 0.5, 0.4128], ["Ga", 0.5, 0.8333, 0.4128], ["Ga", 0.5, 0.3333, 0.4128], ["Ga", 0.6667, 0.6667, 0.4128], ["Ga", 0.8333, 1.0, 0.4128], ["Ga", 0.6667, 0.1667, 0.4128], ["Ga", 0.8333, 0.5, 0.4128], ["Ga", 0.0, 0.8333, 0.4128], ["Ga", 1.0, 0.3333, 0.4128], ["N", 0.0, 0.5, 0.3997], ["N", 0.1667, 0.8333, 0.3997], ["N", 0.0, 0.0, 0.3997], ["N", 0.1667, 0.3333, 0.3997], ["N", 0.3333, 0.6667, 0.3997], ["N", 0.3333, 0.1667, 0.3997], ["N", 0.5, 0.5, 0.3997], ["N", 0.6667, 0.8333, 0.3997], ["N", 0.5, 0.0, 0.3997], ["N", 0.6667, 0.3333, 0.3997], ["N", 0.8333, 0.6667, 0.3997], ["N", 0.8333, 0.1667, 0.3997], ["Ga", 0.0, 0.5, 0.3599], ["Ga", 0.1667, 0.8333, 0.3599], ["Ga", 0.0, 0.0, 0.3599], ["Ga", 0.1667, 0.3333, 0.3599], ["Ga", 0.3333, 0.6667, 0.3599], ["Ga", 0.3333, 0.1667, 0.3599], ["Ga", 0.5, 0.5, 0.3599], ["Ga", 0.6667, 0.8333, 0.3599], ["Ga", 0.5, 0.0, 0.3599], ["Ga", 0.6667, 0.3333, 0.3599], ["Ga", 0.8333, 0.6667, 0.3599], ["Ga", 0.8333, 0.1667, 0.3599], ["N", 0.1667, 0.6667, 0.3468], ["N", 0.3333, 1.0, 0.3468], ["N", 0.1667, 0.1667, 0.3468], ["N", 0.3333, 0.5, 0.3468], ["N", 0.5, 0.8333, 0.3468], ["N", 0.5, 0.3333, 0.3468], ["N", 0.6667, 0.6667, 0.3468], ["N", 0.8333, 1.0, 0.3468], ["N", 0.6667, 0.1667, 0.3468], ["N", 0.8333, 0.5, 0.3468], ["N", 0.0, 0.8333, 0.3468], ["N", 1.0, 0.3333, 0.3468], ["H", 0.3333, 1.0, 0.3261], ["H", 0.1667, 0.1667, 0.3261], ["H", 0.3333, 0.5, 0.3261], ["H", 0.5, 0.8333, 0.3261], ["H", 0.6667, 0.6667, 0.3261], ["H", 0.6667, 0.1667, 0.3261], ["H", 0.8333, 0.5, 0.3261], ["H", 0.0, 0.8333, 0.3261], ["H", 1.0, 0.3333, 0.3261], ["Ga", 0.0105, 0.4979, 0.9985], ["Ga", 0.17, 0.837, 0.0071], ["Ga", 0.0036, 0.9977, 0.9995], ["Ga", 0.161, 0.3151, 0.9974], ["Ga", 0.338, 0.6684, 0.0073], ["Ga", 0.3439, 0.1723, 0.0011], ["Ga", 0.5026, 0.5068, 0.9969], ["Ga", 0.6763, 0.839, 0.999], ["Ga", 0.4993, 0.9973, 0.9978], ["Ga", 0.6729, 0.3368, 0.0013], ["Ga", 0.84, 0.6647, 0.9988], ["Ga", 0.8353, 0.1681, 0.9972], ["N", 0.1713, 0.6699, 0.014], ["N", 0.3379, 0.0018, 0.0138], ["N", 0.171, 0.1616, 0.0135], ["N", 0.3283, 0.4945, 0.0112], ["N", 0.5048, 0.8345, 0.0132], ["N", 0.5061, 0.3433, 0.0133], ["N", 0.6724, 0.6679, 0.0116], ["N", 0.8415, 0.0051, 0.0129], ["N", 0.6656, 0.1628, 0.0124], ["N", 0.8456, 0.5026, 0.0132], ["N", 0.0014, 0.8323, 0.0139], ["N", 0.0047, 0.3301, 0.0124], ["Ga", 0.1651, 0.6651, 0.0545], ["Ga", 0.3362, 0.0023, 0.0537], ["Ga", 0.1667, 0.1659, 0.0528], ["Ga", 0.3325, 0.496, 0.0528], ["Ga", 0.5031, 0.8362, 0.0534], ["Ga", 0.5015, 0.3355, 0.0527], ["Ga", 0.6672, 0.6665, 0.0518], ["Ga", 0.8348, 0.0018, 0.0523], ["Ga", 0.6674, 0.1662, 0.0521], ["Ga", 0.8351, 0.5007, 0.0526], ["Ga", 0.9979, 0.8334, 0.0537], ["Ga", 0.0002, 0.3319, 0.052], ["N", 0.0, 0.5, 0.0659], ["N", 0.1667, 0.8333, 0.0659], ["N", 0.0, 0.0, 0.0659], ["N", 0.1667, 0.3333, 0.0659], ["N", 0.3333, 0.6667, 0.0659], ["N", 0.3333, 0.1667, 0.0659], ["N", 0.5, 0.5, 0.0659], ["N", 0.6667, 0.8333, 0.0659], ["N", 0.5, 0.0, 0.0659], ["N", 0.6667, 0.3333, 0.0659], ["N", 0.8333, 0.6667, 0.0659], ["N", 0.8333, 0.1667, 0.0659], ["Ga", 0.0, 0.5, 0.1058], ["Ga", 0.1667, 0.8333, 0.1058], ["Ga", 0.0, 0.0, 0.1058], ["Ga", 0.1667, 0.3333, 0.1058], ["Ga", 0.3333, 0.6667, 0.1058], ["Ga", 0.3333, 0.1667, 0.1058], ["Ga", 0.5, 0.5, 0.1058], ["Ga", 0.6667, 0.8333, 0.1058], ["Ga", 0.5, 0.0, 0.1058], ["Ga", 0.6667, 0.3333, 0.1058], ["Ga", 0.8333, 0.6667, 0.1058], ["Ga", 0.8333, 0.1667, 0.1058], ["N", 0.1667, 0.6667, 0.1188], ["N", 0.3333, 1.0, 0.1188], ["N", 0.1667, 0.1667, 0.1188], ["N", 0.3333, 0.5, 0.1188], ["N", 0.5, 0.8333, 0.1188], ["N", 0.5, 0.3333, 0.1188], ["N", 0.6667, 0.6667, 0.1188], ["N", 0.8333, 1.0, 0.1188], ["N", 0.6667, 0.1667, 0.1188], ["N", 0.8333, 0.5, 0.1188], ["N", 0.0, 0.8333, 0.1188], ["N", 1.0, 0.3333, 0.1188], ["Ga", 0.1667, 0.6667, 0.1587], ["Ga", 0.3333, 1.0, 0.1587], ["Ga", 0.1667, 0.1667, 0.1587], ["Ga", 0.3333, 0.5, 0.1587], ["Ga", 0.5, 0.8333, 0.1587], ["Ga", 0.5, 0.3333, 0.1587], ["Ga", 0.6667, 0.6667, 0.1587], ["Ga", 0.8333, 1.0, 0.1587], ["Ga", 0.6667, 0.1667, 0.1587], ["Ga", 0.8333, 0.5, 0.1587], ["Ga", 0.0, 0.8333, 0.1587], ["Ga", 1.0, 0.3333, 0.1587], ["N", 0.0, 0.5, 0.1717], ["N", 0.1667, 0.8333, 0.1717], ["N", 0.0, 0.0, 0.1717], ["N", 0.1667, 0.3333, 0.1717], ["N", 0.3333, 0.6667, 0.1717], ["N", 0.3333, 0.1667, 0.1717], ["N", 0.5, 0.5, 0.1717], ["N", 0.6667, 0.8333, 0.1717], ["N", 0.5, 0.0, 0.1717], ["N", 0.6667, 0.3333, 0.1717], ["N", 0.8333, 0.6667, 0.1717], ["N", 0.8333, 0.1667, 0.1717], ["Ga", 0.0, 0.5, 0.2116], ["Ga", 0.1667, 0.8333, 0.2116], ["Ga", 0.0, 0.0, 0.2116], ["Ga", 0.1667, 0.3333, 0.2116], ["Ga", 0.3333, 0.6667, 0.2116], ["Ga", 0.3333, 0.1667, 0.2116], ["Ga", 0.5, 0.5, 0.2116], ["Ga", 0.6667, 0.8333, 0.2116], ["Ga", 0.5, 0.0, 0.2116], ["Ga", 0.6667, 0.3333, 0.2116], ["Ga", 0.8333, 0.6667, 0.2116], ["Ga", 0.8333, 0.1667, 0.2116], ["N", 0.1667, 0.6667, 0.2246], ["N", 0.3333, 1.0, 0.2246], ["N", 0.1667, 0.1667, 0.2246], ["N", 0.3333, 0.5, 0.2246], ["N", 0.5, 0.8333, 0.2246], ["N", 0.5, 0.3333, 0.2246], ["N", 0.6667, 0.6667, 0.2246], ["N", 0.8333, 1.0, 0.2246], ["N", 0.6667, 0.1667, 0.2246], ["N", 0.8333, 0.5, 0.2246], ["N", 0.0, 0.8333, 0.2246], ["N", 1.0, 0.3333, 0.2246], ["H", 0.3333, 1.0, 0.2454], ["H", 0.1667, 0.1667, 0.2454], ["H", 0.3333, 0.5, 0.2454], ["H", 0.5, 0.8333, 0.2454], ["H", 0.6667, 0.6667, 0.2454], ["H", 0.6667, 0.1667, 0.2454], ["H", 0.8333, 0.5, 0.2454], ["H", 0.0, 0.8333, 0.2454], ["H", 1.0, 0.3333, 0.2454], ["Ca", 0.0199, 0.9305, 0.6903], ["O", 0.7082, 0.6355, 0.7402], ["Ca", 0.3284, 0.1743, 0.7406], ["Ca", 0.1643, 0.7808, 0.7572], ["Hf", 0.4307, 0.7689, 0.7935], ["O", 0.4893, 0.3193, 0.7093], ["Ca", 0.3569, 0.0427, 0.6277], ["Ca", 0.9151, 0.8488, 0.8739], ["Ca", 0.5505, 0.0928, 0.7624], ["O", 0.9025, 0.9983, 0.7782], ["O", 0.7505, 0.3455, 0.6688], ["O", 0.7357, 0.272, 0.8533], ["O", 0.5188, 0.989, 0.6096], ["O", 0.8503, 0.7339, 0.6624], ["Hf", 0.0561, 0.167, 0.6261], ["O", 0.021, 0.9859, 0.9621], ["Ca", 0.8001, 0.0949, 0.7529], ["O", 0.3538, 0.2378, 0.9095], ["O", 0.8225, 0.9473, 0.7208], ["O", 0.8417, 0.1871, 0.9604], ["O", 0.3161, 0.704, 0.6595], ["O", 0.4827, 0.6343, 0.7091], ["O", 0.8099, 0.6854, 0.6102], ["O", 0.8044, 0.8114, 0.9159], ["O", 0.0574, 0.5328, 0.8495], ["O", 0.5584, 0.4206, 0.836], ["Ca", 0.0316, 0.7593, 0.6314], ["O", 0.2035, 0.9602, 0.663], ["Ca", 0.8792, 0.4971, 0.9406], ["O", 0.6309, 0.8142, 0.6587], ["O", 0.2847, 0.1892, 0.6097], ["Ca", 0.5371, 0.3177, 0.8769], ["O", 0.8069, 0.8426, 0.8362], ["Ca", 0.6554, 0.1679, 0.9407], ["O", 0.2768, 0.8232, 0.799], ["Ca", 0.8106, 0.5187, 0.7641], ["Ca", 0.5327, 0.3733, 0.9407], ["O", 0.6533, 0.8312, 0.6085], ["Ca", 0.9964, 0.9102, 0.8104], ["Hf", 0.2093, 0.1297, 0.9392], ["Ca", 0.3112, 0.0322, 0.8128], ["O", 0.0985, 0.4338, 0.6965], ["O", 0.7004, 0.3726, 0.9097], ["Ca", 0.6199, 0.5457, 0.6966], ["O", 0.5782, 0.989, 0.9114], ["Ca", 0.3678, 0.3932, 0.8106], ["O", 0.726, 0.2197, 0.7295], ["O", 0.7932, 0.4646, 0.8076], ["O", 0.6885, 0.3573, 0.9651], ["Ca", 0.8957, 0.4199, 0.7062], ["O", 0.3301, 0.8806, 0.8851], ["O", 0.3628, 0.6496, 0.6093], ["Ca", 0.2101, 0.752, 0.8473], ["Ca", 0.7002, 0.6308, 0.8159], ["Ca", 0.0156, 0.1999, 0.6994], ["O", 0.1866, 0.3058, 0.6544], ["Ca", 0.6106, 0.8584, 0.7021], ["O", 0.321, 0.6673, 0.7597], ["Ca", 0.8781, 0.4769, 0.8753], ["O", 0.8869, 0.681, 0.9625], ["O", 0.1776, 0.0595, 0.7807], ["O", 0.7313, 0.1828, 0.7986], ["O", 0.5015, 0.4564, 0.6561], ["O", 0.9871, 0.5403, 0.6113], ["Ca", 0.3255, 0.2306, 0.6758], ["Ca", 0.5502, 0.0157, 0.8661], ["Ca", 0.2497, 0.028, 0.8815], ["O", 0.5131, 0.9939, 0.6635], ["O", 0.9298, 0.0359, 0.6569], ["Ca", 0.3166, 0.5205, 0.6809], ["O", 0.1699, 0.276, 0.9596], ["Ca", 0.3797, 0.4228, 0.62], ["O", 0.1584, 0.3563, 0.6049], ["O", 0.0235, 0.8393, 0.7305], ["O", 0.0019, 0.5581, 0.7437], ["Ca", 0.1478, 0.5192, 0.6323], ["O", 0.3638, 0.6992, 0.929], ["O", 0.0593, 0.02, 0.9081], ["O", 0.4454, 0.1342, 0.8491], ["O", 0.119, 0.9072, 0.8464], ["O", 0.3, 0.3498, 0.7647], ["O", 0.2143, 0.8508, 0.607], ["Hf", 0.3781, 0.8804, 0.9248], ["Hf", 0.8007, 0.844, 0.6364], ["Ca", 0.9516, 0.3691, 0.8193], ["O", 0.4679, 0.9813, 0.9615], ["Ca", 0.3054, 0.8707, 0.6881], ["O", 0.4822, 0.5285, 0.9599], ["Ca", 0.15, 0.4793, 0.7419], ["O", 0.9614, 0.6789, 0.9041], ["O", 0.8867, 0.7335, 0.7831], ["Ca", 0.4748, 0.5704, 0.7522], ["Hf", 0.4867, 0.8249, 0.6351], ["O", 0.0164, 0.2501, 0.7463], ["O", 0.5106, 0.8696, 0.8302], ["Hf", 0.6345, 0.2845, 0.8195], ["O", 0.369, 0.1837, 0.9645], ["Ca", 0.2393, 0.494, 0.9464], ["Ca", 0.8621, 0.0256, 0.9375], ["Hf", 0.104, 0.1928, 0.7754], ["Ca", 0.5765, 0.1831, 0.6977], ["O", 0.8817, 0.1721, 0.6109], ["Ca", 0.7151, 0.4842, 0.6392], ["O", 0.0676, 0.5192, 0.9632], ["O", 0.494, 0.6196, 0.7985], ["Hf", 0.8656, 0.8293, 0.7493], ["O", 0.6262, 0.3034, 0.6101], ["O", 0.5902, 0.9101, 0.7723], ["O", 0.3893, 0.9988, 0.7269], ["O", 0.9824, 0.9718, 0.6089], ["O", 0.108, 0.2797, 0.8101], ["O", 0.6895, 0.8727, 0.9636], ["Ca", 0.5828, 0.7265, 0.9327], ["O", 0.2074, 0.9292, 0.9329], ["Ca", 0.7066, 0.1831, 0.6349], ["Ca", 0.7315, 0.9784, 0.813], ["Hf", 0.9789, 0.8182, 0.9316], ["O", 0.4861, 0.2128, 0.7888], ["O", 0.1711, 0.1457, 0.7078]]}, "structure_after_r2scan": {"lattice_angstrom": [[9.567, 5.524, 0.0], [-9.567, 5.524, 0.0], [0.0, 0.0, 49.096]], "sites_fractional": [["Ga", 0.9944, 0.5063, 0.5742], ["Ga", 0.1734, 0.8336, 0.5714], ["Ga", 0.9954, 0.9913, 0.5714], ["Ga", 0.1602, 0.3338, 0.5692], ["Ga", 0.3358, 0.6674, 0.5719], ["Ga", 0.3239, 0.1671, 0.573], ["Ga", 0.5018, 0.5026, 0.5618], ["Ga", 0.663, 0.8361, 0.5719], ["Ga", 0.5022, 0.9993, 0.5722], ["Ga", 0.6629, 0.3308, 0.5741], ["Ga", 0.8289, 0.6669, 0.5736], ["Ga", 0.8396, 0.1687, 0.5734], ["N", 0.1676, 0.6636, 0.5586], ["N", 0.3379, 0.0075, 0.5589], ["N", 0.1583, 0.1634, 0.5581], ["N", 0.3318, 0.4989, 0.5573], ["N", 0.498, 0.8329, 0.5578], ["N", 0.496, 0.331, 0.5587], ["N", 0.6675, 0.6719, 0.5578], ["N", 0.8325, 0.9997, 0.5588], ["N", 0.6708, 0.1676, 0.5599], ["N", 0.8261, 0.5001, 0.5596], ["N", 0.0001, 0.8286, 0.559], ["N", 0.9957, 0.3392, 0.5586], ["Ga", 0.1661, 0.6656, 0.5192], ["Ga", 0.3344, 0.001, 0.5192], ["Ga", 0.1655, 0.1655, 0.5186], ["Ga", 0.3308, 0.5003, 0.5173], ["Ga", 0.4996, 0.8336, 0.5186], ["Ga", 0.4997, 0.3297, 0.5182], ["Ga", 0.6704, 0.6706, 0.5177], ["Ga", 0.8337, 0.001, 0.5191], ["Ga", 0.6678, 0.1666, 0.5198], ["Ga", 0.8327, 0.5, 0.5198], ["Ga", 0.0003, 0.8325, 0.5192], ["Ga", 0.9978, 0.3344, 0.5191], ["N", 0.0, 0.5, 0.5055], ["N", 0.1667, 0.8333, 0.5055], ["N", 0.0, 0.0, 0.5055], ["N", 0.1667, 0.3333, 0.5055], ["N", 0.3333, 0.6667, 0.5055], ["N", 0.3333, 0.1667, 0.5055], ["N", 0.5, 0.5, 0.5055], ["N", 0.6667, 0.8333, 0.5055], ["N", 0.5, 0.0, 0.5055], ["N", 0.6667, 0.3333, 0.5055], ["N", 0.8333, 0.6667, 0.5055], ["N", 0.8333, 0.1667, 0.5055], ["Ga", 0.0, 0.5, 0.4657], ["Ga", 0.1667, 0.8333, 0.4657], ["Ga", 0.0, 0.0, 0.4657], ["Ga", 0.1667, 0.3333, 0.4657], ["Ga", 0.3333, 0.6667, 0.4657], ["Ga", 0.3333, 0.1667, 0.4657], ["Ga", 0.5, 0.5, 0.4657], ["Ga", 0.6667, 0.8333, 0.4657], ["Ga", 0.5, 0.0, 0.4657], ["Ga", 0.6667, 0.3333, 0.4657], ["Ga", 0.8333, 0.6667, 0.4657], ["Ga", 0.8333, 0.1667, 0.4657], ["N", 0.1667, 0.6667, 0.4526], ["N", 0.3333, 1.0, 0.4526], ["N", 0.1667, 0.1667, 0.4526], ["N", 0.3333, 0.5, 0.4526], ["N", 0.5, 0.8333, 0.4526], ["N", 0.5, 0.3333, 0.4526], ["N", 0.6667, 0.6667, 0.4526], ["N", 0.8333, 1.0, 0.4526], ["N", 0.6667, 0.1667, 0.4526], ["N", 0.8333, 0.5, 0.4526], ["N", 0.0, 0.8333, 0.4526], ["N", 1.0, 0.3333, 0.4526], ["Ga", 0.1667, 0.6667, 0.4128], ["Ga", 0.3333, 1.0, 0.4128], ["Ga", 0.1667, 0.1667, 0.4128], ["Ga", 0.3333, 0.5, 0.4128], ["Ga", 0.5, 0.8333, 0.4128], ["Ga", 0.5, 0.3333, 0.4128], ["Ga", 0.6667, 0.6667, 0.4128], ["Ga", 0.8333, 1.0, 0.4128], ["Ga", 0.6667, 0.1667, 0.4128], ["Ga", 0.8333, 0.5, 0.4128], ["Ga", 0.0, 0.8333, 0.4128], ["Ga", 1.0, 0.3333, 0.4128], ["N", 0.0, 0.5, 0.3997], ["N", 0.1667, 0.8333, 0.3997], ["N", 0.0, 0.0, 0.3997], ["N", 0.1667, 0.3333, 0.3997], ["N", 0.3333, 0.6667, 0.3997], ["N", 0.3333, 0.1667, 0.3997], ["N", 0.5, 0.5, 0.3997], ["N", 0.6667, 0.8333, 0.3997], ["N", 0.5, 0.0, 0.3997], ["N", 0.6667, 0.3333, 0.3997], ["N", 0.8333, 0.6667, 0.3997], ["N", 0.8333, 0.1667, 0.3997], ["Ga", 0.0, 0.5, 0.3599], ["Ga", 0.1667, 0.8333, 0.3599], ["Ga", 0.0, 0.0, 0.3599], ["Ga", 0.1667, 0.3333, 0.3599], ["Ga", 0.3333, 0.6667, 0.3599], ["Ga", 0.3333, 0.1667, 0.3599], ["Ga", 0.5, 0.5, 0.3599], ["Ga", 0.6667, 0.8333, 0.3599], ["Ga", 0.5, 0.0, 0.3599], ["Ga", 0.6667, 0.3333, 0.3599], ["Ga", 0.8333, 0.6667, 0.3599], ["Ga", 0.8333, 0.1667, 0.3599], ["N", 0.1667, 0.6667, 0.3468], ["N", 0.3333, 1.0, 0.3468], ["N", 0.1667, 0.1667, 0.3468], ["N", 0.3333, 0.5, 0.3468], ["N", 0.5, 0.8333, 0.3468], ["N", 0.5, 0.3333, 0.3468], ["N", 0.6667, 0.6667, 0.3468], ["N", 0.8333, 1.0, 0.3468], ["N", 0.6667, 0.1667, 0.3468], ["N", 0.8333, 0.5, 0.3468], ["N", 0.0, 0.8333, 0.3468], ["N", 1.0, 0.3333, 0.3468], ["H", 0.3333, 1.0, 0.3261], ["H", 0.1667, 0.1667, 0.3261], ["H", 0.3333, 0.5, 0.3261], ["H", 0.5, 0.8333, 0.3261], ["H", 0.6667, 0.6667, 0.3261], ["H", 0.6667, 0.1667, 0.3261], ["H", 0.8333, 0.5, 0.3261], ["H", 0.0, 0.8333, 0.3261], ["H", 1.0, 0.3333, 0.3261], ["Ga", 0.0021, 0.4955, 0.9976], ["Ga", 0.1687, 0.8357, 0.006], ["Ga", 0.0003, 0.9971, 0.9999], ["Ga", 0.1639, 0.32, 0.997], ["Ga", 0.3364, 0.666, 0.005], ["Ga", 0.3398, 0.1695, 0.0014], ["Ga", 0.5043, 0.5048, 0.9973], ["Ga", 0.6725, 0.8366, 0.9997], ["Ga", 0.4975, 0.9962, 0.9986], ["Ga", 0.6693, 0.3338, 0.0005], ["Ga", 0.8368, 0.6638, 0.9991], ["Ga", 0.8345, 0.1671, 0.9968], ["N", 0.1684, 0.6669, 0.0126], ["N", 0.3355, 0.0003, 0.0141], ["N", 0.1683, 0.1626, 0.0132], ["N", 0.33, 0.4947, 0.0113], ["N", 0.501, 0.8325, 0.0134], ["N", 0.5039, 0.3393, 0.0133], ["N", 0.6715, 0.6676, 0.0124], ["N", 0.8386, 0.0041, 0.013], ["N", 0.6654, 0.1622, 0.0122], ["N", 0.8399, 0.4999, 0.013], ["N", 0.0006, 0.8316, 0.0137], ["N", 0.004, 0.331, 0.0117], ["Ga", 0.1652, 0.6648, 0.0536], ["Ga", 0.3354, 0.0018, 0.0537], ["Ga", 0.1663, 0.1664, 0.0526], ["Ga", 0.3327, 0.4966, 0.0524], ["Ga", 0.5018, 0.835, 0.0532], ["Ga", 0.5014, 0.3352, 0.0526], ["Ga", 0.6672, 0.6665, 0.052], ["Ga", 0.8343, 0.0018, 0.0523], ["Ga", 0.6674, 0.1662, 0.0519], ["Ga", 0.8342, 0.5, 0.0524], ["Ga", 0.998, 0.8332, 0.0535], ["Ga", 0.0002, 0.332, 0.0515], ["N", 0.0, 0.5, 0.0659], ["N", 0.1667, 0.8333, 0.0659], ["N", 0.0, 0.0, 0.0659], ["N", 0.1667, 0.3333, 0.0659], ["N", 0.3333, 0.6667, 0.0659], ["N", 0.3333, 0.1667, 0.0659], ["N", 0.5, 0.5, 0.0659], ["N", 0.6667, 0.8333, 0.0659], ["N", 0.5, 0.0, 0.0659], ["N", 0.6667, 0.3333, 0.0659], ["N", 0.8333, 0.6667, 0.0659], ["N", 0.8333, 0.1667, 0.0659], ["Ga", 0.0, 0.5, 0.1058], ["Ga", 0.1667, 0.8333, 0.1058], ["Ga", 0.0, 0.0, 0.1058], ["Ga", 0.1667, 0.3333, 0.1058], ["Ga", 0.3333, 0.6667, 0.1058], ["Ga", 0.3333, 0.1667, 0.1058], ["Ga", 0.5, 0.5, 0.1058], ["Ga", 0.6667, 0.8333, 0.1058], ["Ga", 0.5, 0.0, 0.1058], ["Ga", 0.6667, 0.3333, 0.1058], ["Ga", 0.8333, 0.6667, 0.1058], ["Ga", 0.8333, 0.1667, 0.1058], ["N", 0.1667, 0.6667, 0.1188], ["N", 0.3333, 1.0, 0.1188], ["N", 0.1667, 0.1667, 0.1188], ["N", 0.3333, 0.5, 0.1188], ["N", 0.5, 0.8333, 0.1188], ["N", 0.5, 0.3333, 0.1188], ["N", 0.6667, 0.6667, 0.1188], ["N", 0.8333, 1.0, 0.1188], ["N", 0.6667, 0.1667, 0.1188], ["N", 0.8333, 0.5, 0.1188], ["N", 0.0, 0.8333, 0.1188], ["N", 1.0, 0.3333, 0.1188], ["Ga", 0.1667, 0.6667, 0.1587], ["Ga", 0.3333, 1.0, 0.1587], ["Ga", 0.1667, 0.1667, 0.1587], ["Ga", 0.3333, 0.5, 0.1587], ["Ga", 0.5, 0.8333, 0.1587], ["Ga", 0.5, 0.3333, 0.1587], ["Ga", 0.6667, 0.6667, 0.1587], ["Ga", 0.8333, 1.0, 0.1587], ["Ga", 0.6667, 0.1667, 0.1587], ["Ga", 0.8333, 0.5, 0.1587], ["Ga", 0.0, 0.8333, 0.1587], ["Ga", 1.0, 0.3333, 0.1587], ["N", 0.0, 0.5, 0.1717], ["N", 0.1667, 0.8333, 0.1717], ["N", 0.0, 0.0, 0.1717], ["N", 0.1667, 0.3333, 0.1717], ["N", 0.3333, 0.6667, 0.1717], ["N", 0.3333, 0.1667, 0.1717], ["N", 0.5, 0.5, 0.1717], ["N", 0.6667, 0.8333, 0.1717], ["N", 0.5, 0.0, 0.1717], ["N", 0.6667, 0.3333, 0.1717], ["N", 0.8333, 0.6667, 0.1717], ["N", 0.8333, 0.1667, 0.1717], ["Ga", 0.0, 0.5, 0.2116], ["Ga", 0.1667, 0.8333, 0.2116], ["Ga", 0.0, 0.0, 0.2116], ["Ga", 0.1667, 0.3333, 0.2116], ["Ga", 0.3333, 0.6667, 0.2116], ["Ga", 0.3333, 0.1667, 0.2116], ["Ga", 0.5, 0.5, 0.2116], ["Ga", 0.6667, 0.8333, 0.2116], ["Ga", 0.5, 0.0, 0.2116], ["Ga", 0.6667, 0.3333, 0.2116], ["Ga", 0.8333, 0.6667, 0.2116], ["Ga", 0.8333, 0.1667, 0.2116], ["N", 0.1667, 0.6667, 0.2246], ["N", 0.3333, 1.0, 0.2246], ["N", 0.1667, 0.1667, 0.2246], ["N", 0.3333, 0.5, 0.2246], ["N", 0.5, 0.8333, 0.2246], ["N", 0.5, 0.3333, 0.2246], ["N", 0.6667, 0.6667, 0.2246], ["N", 0.8333, 1.0, 0.2246], ["N", 0.6667, 0.1667, 0.2246], ["N", 0.8333, 0.5, 0.2246], ["N", 0.0, 0.8333, 0.2246], ["N", 1.0, 0.3333, 0.2246], ["H", 0.3333, 1.0, 0.2454], ["H", 0.1667, 0.1667, 0.2454], ["H", 0.3333, 0.5, 0.2454], ["H", 0.5, 0.8333, 0.2454], ["H", 0.6667, 0.6667, 0.2454], ["H", 0.6667, 0.1667, 0.2454], ["H", 0.8333, 0.5, 0.2454], ["H", 0.0, 0.8333, 0.2454], ["H", 1.0, 0.3333, 0.2454], ["Ca", 0.0033, 0.8998, 0.6936], ["O", 0.682, 0.5892, 0.7495], ["Ca", 0.3173, 0.1341, 0.7423], ["Ca", 0.1097, 0.7149, 0.765], ["Hf", 0.4109, 0.7641, 0.7953], ["O", 0.4804, 0.2849, 0.7129], ["Ca", 0.3462, 0.0248, 0.6294], ["Ca", 0.8946, 0.835, 0.8754], ["Ca", 0.5595, 0.0746, 0.7573], ["O", 0.8869, 0.9486, 0.7795], ["O", 0.7452, 0.3378, 0.6704], ["O", 0.7457, 0.1955, 0.8511], ["O", 0.5148, 0.9852, 0.6094], ["O", 0.846, 0.7242, 0.6627], ["Hf", 0.0388, 0.1591, 0.6283], ["O", 0.0078, 0.9822, 0.9624], ["Ca", 0.7924, 0.0441, 0.7523], ["O", 0.3312, 0.2228, 0.9097], ["O", 0.8095, 0.8885, 0.7226], ["O", 0.8341, 0.1775, 0.9598], ["O", 0.3143, 0.6882, 0.6604], ["O", 0.4728, 0.6102, 0.7132], ["O", 0.8069, 0.6811, 0.6105], ["O", 0.7873, 0.7967, 0.9169], ["O", 0.0357, 0.4898, 0.8521], ["O", 0.4659, 0.4369, 0.8469], ["Ca", 0.0242, 0.7455, 0.6323], ["O", 0.1912, 0.9403, 0.6647], ["Ca", 0.8533, 0.4906, 0.9376], ["O", 0.6218, 0.7977, 0.6593], ["O", 0.2977, 0.1805, 0.6099], ["Ca", 0.4943, 0.3099, 0.8756], ["O", 0.7845, 0.8142, 0.8373], ["Ca", 0.6458, 0.1555, 0.94], ["O", 0.2405, 0.7832, 0.8062], ["Ca", 0.7756, 0.4704, 0.7753], ["Ca", 0.5144, 0.3552, 0.94], ["O", 0.6548, 0.8339, 0.6091], ["Ca", 0.9786, 0.8709, 0.8128], ["Hf", 0.1921, 0.124, 0.9401], ["Ca", 0.2975, 0.0049, 0.8151], ["O", 0.0895, 0.4146, 0.7025], ["O", 0.6737, 0.3474, 0.9061], ["Ca", 0.6006, 0.5087, 0.7029], ["O", 0.5664, 0.9583, 0.9144], ["Ca", 0.303, 0.4048, 0.8194], ["O", 0.7296, 0.1518, 0.7214], ["O", 0.7221, 0.4159, 0.8231], ["O", 0.6756, 0.3435, 0.964], ["Ca", 0.8787, 0.3873, 0.7101], ["O", 0.3171, 0.8588, 0.8876], ["O", 0.3617, 0.6512, 0.6086], ["Ca", 0.1705, 0.7188, 0.8524], ["Ca", 0.6384, 0.595, 0.824], ["Ca", 0.0047, 0.1804, 0.7013], ["O", 0.178, 0.2896, 0.6569], ["Ca", 0.6055, 0.8343, 0.7034], ["O", 0.2886, 0.6437, 0.7637], ["Ca", 0.8305, 0.427, 0.8692], ["O", 0.8785, 0.675, 0.9627], ["O", 0.1665, 0.0228, 0.7819], ["O", 0.7473, 0.1763, 0.7943], ["O", 0.4923, 0.4338, 0.6609], ["O", 0.9898, 0.536, 0.611], ["Ca", 0.3104, 0.2038, 0.6792], ["Ca", 0.5415, 0.9918, 0.8695], ["Ca", 0.2313, 0.0043, 0.8852], ["O", 0.4982, 0.9802, 0.6619], ["O", 0.9159, 0.0255, 0.6586], ["Ca", 0.3033, 0.5039, 0.6844], ["O", 0.1663, 0.2827, 0.9591], ["Ca", 0.3738, 0.3976, 0.624], ["O", 0.1603, 0.3453, 0.6063], ["O", 0.0034, 0.7826, 0.7309], ["O", 0.9524, 0.4863, 0.7527], ["Ca", 0.1554, 0.5201, 0.6307], ["O", 0.3401, 0.682, 0.9362], ["O", 0.0437, 0.0073, 0.909], ["O", 0.4541, 0.1259, 0.8496], ["O", 0.1036, 0.889, 0.8498], ["O", 0.2775, 0.3344, 0.7719], ["O", 0.2046, 0.8402, 0.6073], ["Hf", 0.3647, 0.8646, 0.9279], ["Hf", 0.7947, 0.8352, 0.6376], ["Ca", 0.9404, 0.3124, 0.8237], ["O", 0.4579, 0.9793, 0.9626], ["Ca", 0.2946, 0.8492, 0.6893], ["O", 0.4989, 0.5224, 0.9606], ["Ca", 0.1247, 0.4381, 0.7481], ["O", 0.9478, 0.6715, 0.9036], ["O", 0.9039, 0.6951, 0.7852], ["Ca", 0.4547, 0.5564, 0.7574], ["Hf", 0.4838, 0.8186, 0.6355], ["O", 0.0063, 0.2068, 0.7491], ["O", 0.5135, 0.8951, 0.8283], ["Hf", 0.621, 0.2081, 0.8207], ["O", 0.3515, 0.174, 0.9647], ["Ca", 0.1743, 0.4662, 0.9386], ["Ca", 0.8386, 0.0066, 0.9369], ["Hf", 0.0944, 0.1559, 0.7784], ["Ca", 0.5695, 0.1554, 0.6956], ["O", 0.8761, 0.173, 0.6114], ["Ca", 0.71, 0.4811, 0.6426], ["O", 0.0343, 0.507, 0.9613], ["O", 0.4644, 0.6184, 0.8032], ["Hf", 0.8535, 0.7799, 0.7522], ["O", 0.6352, 0.3133, 0.6106], ["O", 0.5736, 0.8882, 0.7718], ["O", 0.3954, 0.9884, 0.7245], ["O", 0.9805, 0.9737, 0.6098], ["O", 0.0711, 0.2165, 0.8147], ["O", 0.6745, 0.8621, 0.9642], ["Ca", 0.565, 0.7103, 0.9341], ["O", 0.1953, 0.918, 0.9337], ["Ca", 0.7006, 0.1818, 0.6346], ["Ca", 0.7279, 0.96, 0.8138], ["Hf", 0.9671, 0.8092, 0.9318], ["O", 0.484, 0.1594, 0.7893], ["O", 0.1565, 0.1162, 0.7111]]}, "definitions": "The barrier for holes is the channel's valence edge less the insulator's, and that for electrons is the insulator's conduction edge less the channel's. By our own rule, the glass's valence edge passes over one filled level for every 20 anions, which in oxides usually puts it 0.2 to 0.7 eV under the highest, and with nitrogen can put it further. Its conduction edge passes over up to as many empty levels that are spread over fewer than ten atoms.", "run_times": ["r²SCAN and HSE06 on the channel's crystal (4 atoms): 11 s on 16 vCPUs (Intel Xeon).", "melt, quench and vibrations of the glass with PET-MAD, 6 runs (110 atoms): 959 to 2,317 s each on 4 vCPUs (AMD EPYC, Intel Xeon).", "r²SCAN relaxation of the glass in the DFT code, 6 runs (110 atoms): 158 to 1,323 s each on 16 vCPUs (AMD EPYC, Intel Xeon).", "levels of the glass in the DFT code, once with HSE06 and twice with dielectric-dependent PBE0, 6 runs (110 atoms): 441 to 880 s each on 16 vCPUs (AMD EPYC, Intel Xeon).", "melt and quench of the insulator on the channel with PET-MAD, 10 runs (287 atoms): 629 to 2,311 s each on 16 vCPUs (AMD EPYC, Intel Xeon).", "r²SCAN relaxation of the stack in the DFT code, 10 runs (377 atoms): 457 to 1,131 s each on 16 vCPUs (AMD EPYC, Intel Xeon)."]}